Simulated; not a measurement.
{"formula": "La4CO3", "space_group": "Cmmm", "property": "electric field gradients and quadrupole couplings", "method": {"name": "r²SCAN", "program": "dft", "known_error": "In our tests on 74 crystals, 83 quadrupole couplings of various elements lay typically 10% from the measured ones, and within 25% four times in five, though small ones can be far off."}, "notes": ["The gradients are for atoms at rest. Vzz is the tensor's principal value of largest size. A coupling is the size of eQVzz/h, for the isotope's tabulated quadrupole moment Q (Stone, IAEA, INDC(NDS)-0833, 2021). A site's number counts its element's sites in the structure's order."], "caution": "Some of these results are doubtful; see the notes after them.", "values": {"sites": {"La1": {"Vzz_1e21_V_per_m2": 10.7, "asymmetry": 0.42, "Vzz_axis": "along b (towards a neighbouring O)", "isotope": "139La", "quadrupole_coupling_size_MHz": 53.4, "highest_NQR_line_MHz": 11.2}, "La2": {"Vzz_1e21_V_per_m2": -12.0, "asymmetry": 0.08, "Vzz_axis": "along b (along its bonds to C and O)", "isotope": "139La", "quadrupole_coupling_size_MHz": 59.9, "highest_NQR_line_MHz": 12.8}, "C": {"Vzz_1e21_V_per_m2": 0.11, "asymmetry": 0.05}, "O1": {"Vzz_1e21_V_per_m2": 0.46, "asymmetry": 0.99, "isotope": "17O", "quadrupole_coupling_size_MHz": 0.286, "highest_NQR_line_MHz": 0.076}, "O2": {"Vzz_1e21_V_per_m2": -0.86, "asymmetry": 0.08, "isotope": "17O", "quadrupole_coupling_size_MHz": 0.535, "highest_NQR_line_MHz": 0.16}}}, "structure": {"cell": {"a": 7.405, "b": 10.461, "c": 3.733}, "sites": [["La", "4g", 0.2502, 0, 0], ["La", "4j", 0, 0.2518, 0.5], ["C", "2c", 0.5, 0, 0.5], ["O", "2d", 0, 0, 0.5], ["O", "4e", 0.25, 0.25, 0]], "relaxed_in": "r²SCAN", "starting_structure": "a calculated one from the Alexandria database"}, "ground_state": {"method": "r²SCAN", "program": "dft", "energy_above_hull_meV_per_atom": 7, "magnetic_order": "none"}, "notes_on_the_results": {"notes": ["At C, O1 and O2, a coarser mesh of k-points may change the gradient by up to a quarter, or by 0.04 × 10²¹ V/m² where it is small.", "Where the asymmetry is near 1, Vzz's sign and axis say little."]}, "run_times": {"this_property": ["r²SCAN single point with electric field gradients, 2 runs (8 atoms): 12 s (1,296 k-points) and 20 s (2,662 k-points) on 16 vCPUs (AMD EPYC)."]}}